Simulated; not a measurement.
{"formula": "ZnZrN2", "space_group": "P3m1", "property": "point defect", "of": {"defect": "Tm on Zn's site"}, "method": {"name": "r²SCAN supercell at one k-point, searched from several starting structures in PBEsol, corrected for its size, and set against HSE06's band edges, with the 4f electrons of Tm held in the core, as many as Tm³⁺ has", "program": "VASP 6.6.1, with our DFT code for the band edges and the permittivity, and pydefect 0.10.1 for the correction", "known_error": "This sort of defect wasn't checked systematically, but donors' levels deeper than 0.1 eV were 0.4 eV from measured ones on average, and anion vacancies' 0.6 eV; any level at which the 4f shell of Tm gains or loses an electron is missing, and so is any charge that needs one; formation energies were 0.5 eV off for Schottky and Frenkel pairs, nearly all in halides, and a like calculation of neutral oxygen vacancies was 0.8 eV off."}, "notes": ["Charges from +1 to −1 were calculated, in a supercell of 72 atoms whose images lie 9.8 Å apart. There, at one mean-value k-point, away from Γ, VASP relaxed ten defect structures with PBEsol, and then, with r²SCAN, the best at each charge that the defect held. A relaxation stops, often at its first step in the second functional, once it is predicted to gain under 4 meV more in the first or 8 meV in the second, and that gain is counted. One that runs out of steps may have up to 50 meV left. The size correction (after Kumagai and Oba) uses a static permittivity of 14 to 48 by axis.", "The remaining notes are on the crystal's structure and ground state.", "The gap in r²SCAN is typically 20 to 30% too narrow, by our tests."], "caution": "Some of these results are doubtful; see the notes after them.", "values": {"host_band_gap_eV": 3.21, "stable_charges": [1, 0], "further_charges_may_be_stable": true, "transition_levels": [{"charges": "+1/0", "above_valence_band_eV": null, "below_conduction_band_eV": null}], "formation_energy_with_fermi_level_at_valence_band_top_eV": {"+1": -0.25, "0": null}, "formation_energy_with_fermi_level_in_mid_gap_eV": 1.36, "growth_for_these_energies": {"chemical_potentials_from_elements_at_0_K_eV": {"Tm": -4.15, "Zn": 0.0}, "in_equilibrium_with": ["elemental Zn", "solid Zr₃N₄ from the Materials Project", "solid TmZr₄N₆ from Alexandria"]}, "unpaired_electrons_outside_4f_shells": {"+1": 0, "0": 1}}, "structure": {"cell": {"a": 3.279, "c": 5.274}, "sites": [["Zn", "1a", 0, 0, 0], ["Zr", "1b", "1/3", "2/3", 0.4479], ["N", "1a", 0, 0, 0.6332], ["N", "1c", "2/3", "1/3", 0.1898]], "relaxed_in": "r²SCAN", "starting_structure": "a calculated one from the Materials Project"}, "ground_state": {"method": "r²SCAN", "program": "our DFT code", "energy_above_hull_meV_per_atom": 0, "magnetic_order": "none"}, "notes_on_the_results": {"notes": ["Aligned by the mean electrostatic potential, HSE06's valence-band top lies 0.52 eV below r²SCAN's, and its conduction-band bottom 0.21 eV above r²SCAN's, whose gap is 2.48 eV with the supercell's settings. Unless it is said below, a deep level stays put while those edges move, so its depth changes by that edge's shift.", "It isn't known whether the defect can turn negative.", "At a charge of +1, it has 4 N at 2.10 to 2.20 Å, where Zn had 4 N at 1.93 to 2.14 Å. At a charge of 0 the defect has the localised electron. 32% of its orbital is on one Zr, with 11% on one Tm and 21% in all on two more Zr nearby. The first Zr's 6 bonds to N, of 2.09 to 2.41 Å, change by between −0.03 and +0.10 Å.", "By these energies the crystal can't form from N₂ at 1000 K and 1 bar (−1.03 eV for N), so the growth that needs the least of that gas is taken, whether or not it is the best.", "The following capture's numbers are only for information, and aren't settled, since the energy of one of its two charges isn't. At a charge of 0 the defect can capture a hole from the valence-band top, which frees 2.88 eV. The atoms then move, by 1.9 amu^½ Å in mass-weighted distance, and give 0.58 eV to phonons, so the emission peaks at 2.30 eV. Of that relaxation, 0.19 eV is the correction for the cell's size, mostly for the ions' polarisation beyond it. The motion and its forces are only those within the cell. By the forces that set off that motion, the phonons' mean energy is 64 meV, and so the Huang–Rhys factor is 9.0. That makes the band 0.45 eV wide at half its height in the cold, and 0.49 eV at 300 K. The two states' parabolas cross 2.3 eV up, which is the classical barrier to capture without light. Any error in HSE06's gap passes into these energies.", "The 4f electrons of Tm are held in the core, so any band edge, level or trapping that they would bring is left out. At a charge of −1 the extra electrons spread widely from each of the search's usual starting structures that settled in PBEsol, whose conduction band lies too low. So four distorted starting structures were relaxed again at a k-point where that band lies 0.21 eV higher. None gave a settled structure with those electrons localised in the gap. A DX centre isn't ruled out.", "At a charge of 0 the electron is loosely trapped. In our tests such ones came out up to 1.1 eV deeper than in HSE06, so that charge's energy and levels aren't settled.", "These numbers aren't settled, and are only for information. With the Fermi level at the valence-band top, the formation energy came out at 2.63 eV at a charge of 0. A localised carrier's energy is from an orbital of the distorted cell without it, and moves with its band edge from r²SCAN to HSE06. Counted from the valence-band top, the runs put the level (+1/0) at 2.88 eV.", "With the Fermi level less than 0.25 eV above the valence-band top its energy is below zero, so it would form until it had pushed the Fermi level back.", "Only the nearest neighbours are listed, so longer bonds may be left out. HSE06 often makes so wide a gap too narrow, by a few tenths of an eV or, in the widest, by over 2 eV, so levels may lie further from one edge or both than is given, and one just inside the true gap may be missed. The edges' error also passes into the formation energies of charged states, and of those with a shallow or localised carrier."]}, "run_times": {"this_property": ["Our DFT code, r²SCAN single point (4 atoms, 240 k-points): 5 s on 4 vCPUs (AMD EPYC).", "Our DFT code, HSE06 single point with band energies, 2 runs (4 atoms, 240 k-points): 15 s (bands at 1 k-point) and 16 s (bands at 2 k-points) on 16 vCPUs (AMD EPYC).", "Our DFT code, r²SCAN single point with band energies (4 atoms, 450 k-points, bands at 4 k-points): 5 s on 4 vCPUs (AMD EPYC).", "Our DFT code, r²SCAN DFPT Γ-point phonons, permittivity and Born charges with their ground state (4 atoms, 240 k-points, further k-points of its own for the field's response): 20 s on 4 vCPUs (AMD EPYC).", "pydefect, finite-size charge corrections, 13 runs: 2 to 4 s each on 4 vCPUs (AMD EPYC), summing to 39 s.", "Its runs, timed or not, include those on the perfect crystal, and any on an element, but not those behind its hull of competing phases."]}}